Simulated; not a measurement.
{"series": "MoO2I2* + Al* → MoO2I* + AlI* on Mo(110)", "what_changes": "the layer that covers the face", "about": "These values are gathered from the members' own records, and the series may have further members that aren't given here. A pair of members is compared in the methods that have both. The methods disagree on it if two put it in opposite orders, each by more than any stated margin, and it's otherwise too close to tell if one is within that margin. Signs are counted likewise. A percentage is null where the mean size is within the margin. Agreement between methods doesn't show that they're right.", "quantities": [{"quantity": "the top above the reactants, in eV", "methods_and_checks": ["Plane-wave PAW DFT. rev-vdW-DF2 made the structures and vibrations, from starts that learned potentials proposed, and r²SCAN+rVV10, optB88-vdW and RPBE are single points on those structures. optB88-vdW is close kin to rev-vdW-DF2, so their agreement shows little. RPBE has no dispersion, so it binds large fragments too weakly, to the slab and to each other. A star marks what is adsorbed. Energies are electronic, with no zero-point energy unless they say so. PET-MAD ran with D3 dispersion. A covered cell keeps its whole layer, and no barrier to getting through that is counted. Against 15 barriers of small molecules on Ru, Rh, Ir and NiAl, derived from measurements (three are those of functionals that match molecular beams, one of them RPBE), the mean absolute error was 0.41 eV (46% of the mean size) in rev-vdW-DF2, 0.50 (55%) in r²SCAN+rVV10, 0.35 (39%) in optB88-vdW and 0.16 (18%) in RPBE. On average rev-vdW-DF2 put the 7 from the gas 0.56 eV (77%) too low, the 5 splittings on the surface 0.29 eV (31%) too low and the 3 recombinations 0.28 eV (22%) too high. In rev-vdW-DF2, 29 differences between them of over 0.2 eV (0.87 on average) were 58% off, and 86% had the right sign. So rev-vdW-DF2 missed our pass mark (0.2 eV and 25%, with differences under 50% off and 85% right in sign). RPBE met it. Trends between faces are barely tested. No measured case had a halogen, a precursor or a large ligand, or was on Mo or a silicide. That check is of clean faces. Among spectators only two values were checked, water's binding among O on Ru and CO's barrier to burning among O on Rh (with 0.44 of a layer, against the measured 0.5), and the mean absolute error was 0.18 eV (20% of the mean size) in rev-vdW-DF2, 0.33 (37%) in r²SCAN+rVV10, 0.18 (21%) in optB88-vdW and 0.27 (30%) in RPBE. These are too few for a pass."], "members": [{"member": "none", "rev-vdW-DF2": 0.72, "r²SCAN+rVV10": 0.82, "optB88-vdW": 0.71, "RPBE": 0.7}, {"member": "Al*, 16 in the cell, or 14.3 a nm²", "note": "On the lowest proposed path DFT couldn't converge this step's saddle, so the barrier is only an estimate, which may be too high or too low. Its own record lists doubts.", "rev-vdW-DF2": 0.6, "r²SCAN+rVV10": 0.81, "optB88-vdW": 0.56, "RPBE": 0.49}], "agreement": {"margin": 0.05, "all methods but RPBE": {"on_each_member's_sign": {"agree": 2, "disagree": 0}, "on_each_pair's_order": {"agree": 0, "disagree": 0, "too_close_to_tell": 1}}, "all methods": {"on_each_member's_sign": {"agree": 2, "disagree": 0}, "on_each_pair's_order": {"agree": 0, "disagree": 0, "too_close_to_tell": 1}}, "r²SCAN+rVV10 against rev-vdW-DF2": {"on_each_member's_sign": {"agree": 2, "disagree": 0}, "on_each_pair's_order": {"agree": 0, "disagree": 0, "too_close_to_tell": 1}, "mean_difference": 0.155, "mean_absolute_difference_as_percent_of_the_mean_size": 23.5, "mean_absolute_difference_in_changes_between_members_as_percent_of_their_mean_size": 91.7}, "optB88-vdW against rev-vdW-DF2": {"on_each_member's_sign": {"agree": 2, "disagree": 0}, "on_each_pair's_order": {"agree": 1, "disagree": 0}, "mean_difference": -0.025, "mean_absolute_difference_as_percent_of_the_mean_size": 3.8, "mean_absolute_difference_in_changes_between_members_as_percent_of_their_mean_size": 25.0}, "RPBE against rev-vdW-DF2": {"on_each_member's_sign": {"agree": 2, "disagree": 0}, "on_each_pair's_order": {"agree": 1, "disagree": 0}, "mean_difference": -0.065, "mean_absolute_difference_as_percent_of_the_mean_size": 9.8, "mean_absolute_difference_in_changes_between_members_as_percent_of_their_mean_size": 75.0}}}]}